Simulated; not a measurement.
{"formula": "Ta2V4Zn3N3", "space_group": "C2/c", "property": "electric field gradients and quadrupole couplings", "method": {"name": "r²SCAN", "program": "dft", "known_error": "In our tests on 74 crystals, 83 quadrupole couplings of various elements lay typically 10% from the measured ones, and within 25% four times in five, though small ones can be far off."}, "notes": ["The gradients are for atoms at rest. Vzz is the tensor's principal value of largest size. A coupling is the size of eQVzz/h, for the isotope's tabulated quadrupole moment Q (Stone, IAEA, INDC(NDS)-0833, 2021). A site's number counts its element's sites in the structure's order.", "Spin–orbit coupling is left out, which can move the gradients at and beside Ta. In our tests it moved some heavy elements' by next to nothing, and Bi's in Bi₂Se₃ by over half."], "structure": {"cell": {"a": 8.77, "b": 5.068, "c": 13.054, "beta": 102.89}, "sites": [["Ta", "8f", 0.0436, 0.0829, 0.8812], ["V", "8f", 0.1074, 0.418, 0.0745], ["V", "8f", 0.225, 0.4145, 0.4253], ["Zn", "4e", 0, 0.4341, 0.25], ["Zn", "8f", 0.2414, 0.1584, 0.2492], ["N", "4c", 0.25, 0.25, 0], ["N", "8f", 0.0764, 0.2295, 0.4999]], "relaxed_in": "r²SCAN", "starting_structure": "a calculated one from the Open Quantum Materials Database"}, "values": {"sites": {"Ta": {"Vzz_1e21_V_per_m2": 5.06, "asymmetry": 0.15, "isotope": "181Ta", "quadrupole_coupling_size_MHz": 388, "highest_NQR_line_MHz": 83.0}, "V1": {"Vzz_1e21_V_per_m2": -0.65, "asymmetry": 0.35, "Vzz_axis": "towards a neighbouring N", "isotope": "51V", "quadrupole_coupling_size_MHz": 0.82, "highest_NQR_line_MHz": 0.174}, "V2": {"Vzz_1e21_V_per_m2": -0.72, "asymmetry": 0.37, "Vzz_axis": "towards a neighbouring N", "isotope": "51V", "quadrupole_coupling_size_MHz": 0.9, "highest_NQR_line_MHz": 0.19}, "Zn1": {"Vzz_1e21_V_per_m2": -5.27, "asymmetry": 0.05, "isotope": "67Zn", "quadrupole_coupling_size_MHz": 15.5, "highest_NQR_line_MHz": 4.66}, "Zn2": {"Vzz_1e21_V_per_m2": -5.18, "asymmetry": 0.06, "isotope": "67Zn", "quadrupole_coupling_size_MHz": 15.3, "highest_NQR_line_MHz": 4.58}, "N1": {"Vzz_1e21_V_per_m2": 2.84, "asymmetry": 0.24, "isotope": "14N", "quadrupole_coupling_size_MHz": 1.41, "highest_NQR_line_MHz": 1.14}, "N2": {"Vzz_1e21_V_per_m2": 1.35, "asymmetry": 0.79, "isotope": "14N", "quadrupole_coupling_size_MHz": 0.666, "highest_NQR_line_MHz": 0.631}}}, "ground_state": {"method": "r²SCAN", "program": "dft", "energy_above_hull_meV_per_atom": 56, "magnetic_order": "none"}, "notes_on_the_results": {"notes": ["By Löwdin's projections, V1's d orbitals hold 4.00 electrons, and dxy + dx²−y² − (dxz + dyz)/2 − dz² is −0.14, with z along the axis of Vzz; V2's d orbitals hold 4.00 electrons, and dxy + dx²−y² − (dxz + dyz)/2 − dz² is −0.15, with z along the axis of Vzz. These counts move charge from anions to cations, so they compare only between sites with like neighbours, and to about 0.03 electron. A positive imbalance makes Vzz more positive, but uneven p orbitals, which aren't counted, often outweigh it.", "At Ta, Zn1, Zn2, N1 and N2, a coarser mesh of k-points may change the gradient by up to a quarter, or by 0.04 × 10²¹ V/m² where it is small."]}, "run_times": {"this_property": ["r²SCAN single point with electric field gradients, 2 runs (24 atoms): 28 s (300 k-points) and 97 s (672 k-points) on 16 vCPUs (Intel Xeon).", "r²SCAN single point (24 atoms, 300 k-points): 53 s on 16 vCPUs (Intel Xeon).", "Together these used 47 vCPU-minutes."]}}